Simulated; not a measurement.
{"formula": "Zr2AuO", "space_group": "Cmcm", "property": "Mössbauer parameters", "of": {"nucleus": "197Au"}, "method": {"name": "r²SCAN", "program": "dft", "known_error": "Those of linear gold(I) were 11 to 38% too small, and those of square-planar gold(III) up to 1.9 mm/s off, most of all where the measured one is near zero."}, "notes": ["Spin–orbit coupling is left out, which can move the gradients at and beside Au. In our tests it moved some heavy elements' by next to nothing, and Bi's in Bi₂Se₃ by over half.", "The line was fitted to shifts from −1.47 to +2.45 mm/s, so one outside that range may be further off."], "values": {"sites": {"Au": {"isomer_shift_mm_per_s": null, "quadrupole_splitting_mm_per_s": 3.44, "Vzz_1e21_V_per_m2": 32.2, "asymmetry": 0.19, "Vzz_axis": "along a"}}}, "structure": {"cell": {"a": 3.3, "b": 17.307, "c": 4.477}, "sites": [["Zr", "4c", 0, 0.1023, 0.25], ["Zr", "4c", 0, 0.2907, 0.25], ["Au", "4c", 0, 0.4533, 0.25], ["O", "4c", 0, 0.6964, 0.25]], "relaxed_in": "r²SCAN", "starting_structure": "a calculated one from the Open Quantum Materials Database"}, "ground_state": {"method": "r²SCAN", "program": "dft", "energy_above_hull_meV_per_atom": 115, "magnetic_order": "none"}, "notes_on_the_results": {"notes": ["The parameters are for atoms at rest. Velocities are for the γ ray of 77.3 keV. The splitting has the sign of eQVzz, for the ground level's tabulated quadrupole moment Q of +547 mb (Stone, IAEA, INDC(NDS)-0833, 2021).", "At Au the isomer shift comes out as +5.22 mm/s.", "By Löwdin's projections in the DFT code, Au's d orbitals hold 9.51 electrons, and dxy + dx²−y² − (dxz + dyz)/2 − dz² is −0.07, with z along the axis of Vzz. These counts move charge from anions to cations, so they compare only between sites with like neighbours, and to about 0.03 electron. A positive imbalance makes Vzz more positive, but uneven p orbitals, which aren't counted, often outweigh it.", "The isomer shift is against a source in Pt, from the density at the nucleus by a straight line that is fitted to the measured shifts of 12 sites. It misses those by nearly a fifth of their range, so the shift isn't given as a value."]}, "run_times": {"this_property": ["r²SCAN single point with electric field gradients (8 atoms, 3,000 k-points): 70 s on 4 vCPUs (Intel Xeon).", "r²SCAN single point with electric field gradients on a coarser k-mesh as a check (8 atoms, 1,440 k-points): 42 s on 4 vCPUs (Intel Xeon).", "r²SCAN single point (8 atoms, 825 k-points): 43 s on 4 vCPUs (Intel Xeon).", "Together these used 10 vCPU-minutes."]}}